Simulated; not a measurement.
{"formula": "Eu2CrSnO6", "space_group": "Fm-3m", "property": "relaxed structure and formation energy", "method": {"name": "r²SCAN+U (U = 1 eV on Cr)", "program": "dft", "known_error": "On oxides and halides with a U in our tests, it missed measured formation enthalpies by 0.03 eV per atom and volumes by 1% on average. Its competing phases and elements may have used any of our builds. Put on one zero, their energies agreed within 0.13 meV per atom in nine of ten, but about one magnetic run in fifty ended in another state."}, "notes": ["A learned potential took the relaxation's first steps, and DFT finished it. No distortion of lower symmetry was looked for, except any that an order of spins or orbitals brings, so the crystal may be unstable against one.", "The values with spin–orbit coupling rest on a further run, with no atom moved and the spins started along c. All the others leave it out.", "The hull is built from a list of measured and predicted phases of these elements, in the same method. Most of those were relaxed by a learned potential and then loosely by DFT, which in a few left the potential's cell as it was.", "The energies of the metals with a U, and of O₂, F₂ and Cl₂, each have a shift that is fitted to measured formation enthalpies.", "Our list of phases has no other structure of this formula, so none was compared.", "The relaxed crystal is itself among the listed phases, one from the Materials Project.", "r²SCAN can make the volume of a compound of divalent Eu 5% too small.", "r²SCAN+U can choose the wrong magnetic order, or give one to a crystal that really has none."], "caution": "Some of these results are doubtful; see the notes after them.", "values": {"formation_energy_eV_per_atom": -2.67, "energy_above_hull_meV_per_atom": 72, "band_gap_eV": 0.0, "states_at_fermi_level_per_eV_per_atom": 0.91, "unenhanced_sommerfeld_coefficient_mJ_per_K2_per_mol_of_atoms": 2.15, "density_g_per_cm3": 7.7, "volume_Å3_per_atom": 12.3, "magnetic_order": "ferromagnetic", "kind_of_order_is_decided_in_this_method": true, "net_moment_μB_per_formula_unit": 16.0, "formation_energy_with_spin_orbit_eV_per_atom": -2.674, "band_gap_with_spin_orbit_eV": 0.0, "states_at_fermi_level_with_spin_orbit_per_eV_per_atom": 0.93, "dimensions_of_bonding": 3, "is_polar": false, "nearest_neighbours_Å": {"Cr–O": 1.94, "Sn–O": 2.01, "Eu–O": 2.79}, "neighbours": {"Eu": "12 O at 2.79 Å [EuO₁₂ cuboctahedron]", "Cr": "6 O at 1.94 Å [CrO₆ octahedron]", "Sn": "6 O at 2.01 Å [SnO₆ octahedron]", "O": "1 Cr at 1.94 Å, 1 Sn at 2.01 Å (Cr–O–Sn 180°) and 4 Eu at 2.79 Å"}, "shortest_distances_of_other_pairs_Å": {"Eu–Cr": 3.42, "Eu–Sn": 3.42, "Eu–Eu": 3.95, "Cr–Sn": 3.95}, "lowest_mixture_of_other_formulas": [{"formula": "Eu2Sn2O7", "space_group": "Fd-3m", "share_of_atoms": 0.44, "formation_energy_eV_per_atom": -2.647, "structure_is_from": "the Materials Project"}, {"formula": "EuCrO3", "space_group": "Pnma", "share_of_atoms": 0.4, "formation_energy_eV_per_atom": -2.88, "structure_is_from": "the Materials Project"}, {"formula": "Eu2CrO4", "space_group": "I4/mmm", "share_of_atoms": 0.14, "formation_energy_eV_per_atom": -3.045, "structure_is_by_analogy": true}, {"formula": "Sn", "share_of_atoms": 0.02}], "energy_above_that_mixture_meV_per_atom": 72}, "structure": {"cell": {"a": 7.895}, "sites": [["Eu", "8c", 0.25, 0.25, 0.25], ["Cr", "4a", 0, 0, 0], ["Sn", "4b", 0.5, 0.5, 0.5], ["O", "24e", 0.2458, 0, 0]], "relaxed_in": "r²SCAN+U (U = 1 eV on Cr)", "before_relaxation": {"source": "a calculated one from the Alexandria database", "space_group": "Fm-3m", "cell": {"a": 7.999}, "sites": [["Eu", "8c", 0.25, 0.25, 0.25], ["Cr", "4a", 0, 0, 0], ["Sn", "4b", 0.5, 0.5, 0.5], ["O", "24e", 0.2461, 0, 0]]}}, "notes_on_the_results": {"notes": ["The states at the Fermi level are averaged over about 0.1 eV. Its bands overlap so little that this average may be what gives it most of them, so they and the Sommerfeld coefficient are only rough.", "Through its 12 O, Eu shares faces with 6 Eu, 4 Cr and 4 Sn, and corners with 12 Eu. Through its 6 O, Cr shares faces with 8 Eu, and corners with 6 Sn. Through its 6 O, Sn shares faces with 8 Eu, and corners with 6 Cr.", "The formation energy is relative to distorted bcc Eu (antiferromagnetic in r²SCAN), Cr's fitted energy, grey Sn and O₂'s fitted energy.", "Occupations of the d shells' natural orbitals, out of 1 for each spin, with U = 1 eV on Cr: Cr, majority 0.98, 0.96 × 2, 0.30 × 2 and minority 0.24 × 2, 0.11 × 3.", "The electrons with a U may settle in several states, and this is the lowest that a search found in this cell.", "It has no gap, as the valence and conduction bands overlap, by at least 0.18 eV. r²SCAN puts europium's filled 4f states too high, which often closes a gap, and then makes its magnetic order unreliable. In that functional the crystal's electrons nearly fill whole bands, so the real one may well be a semiconductor."]}, "run_times": {"relaxation_and_ground_state": ["The learned potential PET-OMat, first guess at the structure, which DFT may not use (10 atoms): 9 s on 4 vCPUs (AMD EPYC).", "r²SCAN+U single point, 17 runs (spin-polarised): from 10 s (10 atoms, 4×4×4 k-mesh) to 69 s (10 atoms, 9×9×9 k-mesh) on 4 vCPUs (Intel Xeon), summing to 11 min.", "r²SCAN+U single point, 7 runs (20 atoms, spin-polarised): from 15 s (108 k-points, light settings) to 35 min (350 k-points) on 16 vCPUs (Intel Xeon), summing to 43 min.", "r²SCAN+U search for the lowest filling of the orbitals, 2 runs (10 atoms, 3×3×3 k-mesh, spin-polarised, light settings): 13 to 58 s each on 4 vCPUs (Intel Xeon).", "r²SCAN+U relaxation, 3 runs (spin-polarised): from 37 s (10 atoms, 7×7×7 k-mesh, 5 steps) to 20 min (20 atoms, 150 k-points, 6 steps) on 16 vCPUs (Intel Xeon), summing to 26 min.", "r²SCAN+U relaxation (20 atoms, 350 k-points, spin-polarised, 6 steps): 26 min on 32 vCPUs (Intel Xeon).", "r²SCAN+U single point, 2 runs (40 atoms, spin-polarised): 23 s (108 k-points, light settings) and 5.3 min (256 k-points) on 16 vCPUs (Intel Xeon).", "r²SCAN+U single point, 7 runs (10 atoms, spin-polarised, light settings): from 10 s (75 k-points) to 22 s (6×6×6 k-mesh) on 4 vCPUs (Intel Xeon), summing to 1.8 min.", "r²SCAN+U relaxation, 3 runs (spin-polarised): from 13 s (10 atoms, 7×7×7 k-mesh, 6 steps) to 67 s (40 atoms, 90 k-points, 5 steps) on 16 vCPUs (Intel Xeon), summing to 96 s.", "r²SCAN+U single point with band energies, 2 runs (10 atoms, 9×9×9 k-mesh, spin-polarised): 9 s (bands at 10 k-points) and 13 s (bands at 163 k-points) on 16 vCPUs (Intel Xeon).", "r²SCAN+U single point with density of states (10 atoms, 6×6×6 k-mesh, 12×12×12 k-mesh for the density of states, spin-polarised): 15 s on 16 vCPUs (Intel Xeon).", "r²SCAN+U+SOC single point with density of states (10 atoms, 6×6×6 k-mesh, 12×12×12 k-mesh for the density of states): 70 s on 16 vCPUs (Intel Xeon).", "Together these used 36 vCPU-hours."]}}